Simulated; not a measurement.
{"formula": "Zn3BeSe4", "space_group": "I-42m", "property": "self-trapping of a carrier as a small polaron", "of": {"carrier": "electron"}, "method": {"name": "r²SCAN supercell at one k-point, searched from several distortions in PBEsol, with the carrier's self-interaction avoided by taking its energy from an orbital of the distorted, neutral cell and its forces from a run with a twentieth of it, and corrected for the cell's size", "program": "VASP 6.6.1, with our DFT code for the permittivities, and pydefect 0.10.1 for the correction", "known_error": "In 34 cases in oxides and halides, of which only three were free holes, it agreed with measurement on whether a carrier traps itself."}, "notes": ["A starting distortion around a single atom was calculated for Zn, and for no other element.", "The remaining notes are on the crystal's structure and ground state.", "The gap in r²SCAN is typically 20 to 30% too narrow, by our tests."], "values": {"trapping_energy_eV": 0.0}, "structure": {"cell": {"a": 5.542, "c": 11.049}, "sites": [["Zn", "2a", 0, 0, 0], ["Zn", "4d", 0, 0.5, 0.25], ["Be", "2b", 0, 0, 0.5], ["Se", "8i", 0.2342, 0.2342, 0.3815]], "relaxed_in": "r²SCAN", "starting_structure": "a calculated one from the Alexandria database"}, "ground_state": {"method": "r²SCAN", "program": "our DFT code", "energy_above_hull_meV_per_atom": 10, "magnetic_order": "none"}, "notes_on_the_results": {"notes": ["The supercell has 48 atoms, and its images lie 10.4 Å apart. In that cell, at one mean-value k-point, away from Γ, VASP relaxed three starting distortions with PBEsol, in which none bound the electron, and then the likeliest of them with r²SCAN. In r²SCAN, at that k-point, the undistorted cell's lowest empty orbital is 54% on Se, 39% on Zn and 7% on Be, counting only what lies within spheres about the atoms, which would miss much of it if it is s-like.", "No self-trapped electron was found. Held on a single Zn (one with 4 Se neighbours), it costs 1.04 eV more than a free electron at the conduction-band bottom, and is on the verge of spreading out. So the trapping energy is given as 0. A large polaron, wider than the cell, isn't ruled out."]}, "run_times": {"this_property": ["Our DFT code, r²SCAN single point (8 atoms, 75 k-points): 7 s on 4 vCPUs (AMD EPYC).", "Our DFT code, r²SCAN DFPT Γ-point phonons, permittivity and Born charges with their ground state (8 atoms, 5×5×5 k-mesh, further k-points of its own for the field's response): 26 s on 16 vCPUs (AMD EPYC).", "pydefect, finite-size charge corrections: 3 s on 4 vCPUs (AMD EPYC)."]}}